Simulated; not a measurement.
{"film": "amorphous In–Ga oxide (In:Ga = 1:2)", "defect": "an oxygen vacancy", "method": "Plane-wave PAW DFT in VASP 6.6.1, with the potentials In_d, Ga_d_GW, Zn, O and H, at 450 eV, in a periodic amorphous cell of about 72 metal atoms, made self-consistent at the one k-point (¼, ¼, ¼). Each run begins with a rough one in PBEsol, which in a charged cell gives a BRMIX warning, as it starts from neutral atoms. Every run is a single point at a structure that r²SCAN relaxed in our DFT code, in a cell that a learned potential had quenched. A defect's structure is a minimum from a search about one site. It needn't be the lowest there, nor its charge the stable one. The cell has one defect for about 100 O, and a uniform background cancels any charge. Its O are matched to the perfect film's by the least movement, which also names any vacant site, and a distance from the defect is from the nearest of that site and its H. r²SCAN and LAK are meta-GGAs, and HSE06 is a screened hybrid. A shift is a core electron's binding energy, as XPS sees it, less its element's mean in the perfect cell. An initial-state shift has no hole, and is that of the depth of r²SCAN's 1s level, for the metals too. A shift with the hole comes from the cost in total energy of taking an electron from one atom's O 1s, In 3d, Ga 2p or Zn 2p shell and out of the cell, while the valence electrons relax, without spin, and the atoms and the other core electrons are held. That cost less the 1s level's depth is set against its mean over eight O, or two atoms of that metal, drawn at random from the perfect cell, and the difference is added to the initial-state shift. A defect's cell is aligned with the perfect one on the levels of the half of the atoms that lie furthest from the defect. The atoms described are any hydroxyl's O, the nearest metal to any H on metal and, where electrons are trapped, the nearby metal or pair of metals whose spheres gain most s electrons in r²SCAN. Beside an H, those must also match the metals that hold the electrons in our DFT code. If that leaves no O or no metal, the most changed one is added, which is that within 4 Å whose 1s level the defect moves most, up or down. In, Ga and Zn count as bonded to O within 2.65, 2.35 and 2.5 Å, and to H within 2.45, 2.2 and 2.25, and H to O within 1.3.", "film's_making": "The film is modelled by 8 cubic, periodic and stoichiometric cells of 180 atoms, with no surface and no hydrogen of their own. A learned potential cooled each from a melt, at 10 K/ps from 1,900 to 700 K, at no pressure. r²SCAN relaxed the cells to zero pressure, though a cube keeps a shear stress of about 1 GPa, and aged them: it put a vacancy (neutral, and +2) or a proton at each O, or a hydride beside each metal atom, relaxed, undid that and relaxed again, and kept any form that was over 0.04 eV lower with no O–O or metal–metal bond. A wider search can still find lower ones. A sputtered or ALD film isn't made so, and its structure may differ.", "known_errors": "An initial-state shift can have the wrong sign beside a defect: in our first 450 or so defects, r²SCAN's hole added 0.4 to 1.0 eV at a hydroxyl, and took 0.3 to 1.0 eV from a metal with trapped electrons, 0.2 ± 0.1 from a hydride's metal and 0.1 ± 0.2 from an O beside a vacancy. Beside a charged defect that was alone, with no free carriers, the shifts would be roughly 0.2 eV higher for each positive charge and lower for each negative one, which can be 100% of them, and that isn't added. The few drawn atoms leave the zero of the shifts with a hole unsure by about 0.04 eV, or 8% of a shift of 0.5 eV. In five defects' cells, a cutoff of 600 eV or four k-points moved r²SCAN's shifts by at most 0.01 eV, or 2% of their mean size. Between gases, such shifts were within about 5% of those of PySCF with all electrons, though each metal had only two or three gases. No larger cell was tried, and no second code has repeated a film.", "lab_check": "Against hydroxyls' measured O 1s shifts in eight crystalline hydroxides and oxyhydroxides, r²SCAN's were 14% (0.16 eV) off on average, mostly too small, which passes our bar of 25%. LAK's and HSE06's were 12% off. In amorphous InGaZnO₄, ZnGa₂O₄ and ZnAl₂O₄, seven separations of O 1s from a metal's line, less the same in that metal's own oxide, were 92% (0.23 eV) off in r²SCAN, which misses that bar, though the sources themselves scatter by 0.1 to 0.3 eV. The shifts of metal–metal bonds in GaSe and InSe had the right sign and were 33% too small, but are too few for a test. No shift at a vacancy or a hydride was checked.", "series": "XPS shifts: oxygen vacancies in amorphous In–Ga oxide (In:Ga = 1:2)", "cell": {"name": "cell 6, site 92", "atoms_with_no_defect": "In24 Ga48 O108", "side_Å": 13.07, "film's_density_g/cm³": 5.82}, "charge": "0", "metals_about_the_vacant_site_in_the_perfect_film": "Ga2", "atoms_within_4_Å_of_the_defect_or_described_below,_by_their_numbers_in_this_cell,_xyz_in_Å": "the vacant site: 0.00 0.00 0.00; Ga 36: -1.17 0.56 0.89; Ga 32: 0.69 1.47 -0.47; O 121: 2.13 0.43 -0.89; Ga 25: 2.01 -1.54 -0.73; O 143: 2.12 -1.27 1.14; O 146: -2.58 0.99 -0.21; O 116: 0.63 -1.73 -2.11; O 176: 0.17 1.63 -2.38; O 118: -1.86 -0.71 2.10; O 125: -1.64 -0.41 -2.70; O 165: -0.95 1.64 2.56; O 115: 1.95 1.54 2.00; In 19: -1.40 -2.44 -1.81; O 174: -0.51 -3.13 1.32; O 175: -2.78 -2.03 -0.40; O 88: 1.25 3.29 -0.25; In 17: -2.09 1.73 -2.26; In 18: 0.95 -2.27 2.55; In 12: 0.39 -0.18 -3.55; Ga 71: 3.11 0.12 1.88; Ga 33: 0.70 1.30 3.35; O 94: 0.81 -0.53 3.72", "atoms": [{"line": "O 1s of atom 143", "is": "the most changed O within 4 Å", "neighbours_(and_how_many_O_each_metal_has)": "Ga at 1.86 Å (4 O), Ga at 1.89 Å (5 O), In at 2.10 Å (5 O)", "from_the_defect_Å": 2.72, "in_the_perfect_film": "Ga at 1.85 Å (4 O), Ga at 1.90 Å (5 O), In at 2.13 Å (6 O)", "moved_from_there_Å": 0.23, "initial-state_shift_in_r²SCAN_eV": 0.21, "of_which_the_change_from_the_perfect_film_eV": 0.15, "shift_with_the_hole_eV": {"r²SCAN": 0.12, "LAK": 0.12, "HSE06": 0.12}}, {"line": "Ga 2p of atom 32", "is": "a metal with a share of the trapped electrons", "neighbours": "O at 1.83, 1.92 and 1.98 Å; nearest metal Ga at 2.47 Å", "from_the_defect_Å": 1.69, "in_the_perfect_film": "O at 1.81, 1.83, 1.86 and 1.92 Å; nearest metal Ga at 3.06 Å", "moved_from_there_Å": 0.25, "s_electrons_gained_in_r²SCAN": 0.09, "initial-state_shift_in_r²SCAN_eV": 0.26, "of_which_the_change_from_the_perfect_film_eV": 0.12, "shift_with_the_hole_eV": {"r²SCAN": -0.17, "LAK": -0.2, "HSE06": -0.2}}, {"line": "Ga 2p of atom 36", "is": "a metal with a share of the trapped electrons", "neighbours": "O at 1.84, 1.89 and 2.00 Å; nearest metal Ga at 2.47 Å", "from_the_defect_Å": 1.57, "in_the_perfect_film": "O at 1.79, 1.81, 1.82 and 1.93 Å; nearest metal Ga at 2.98 Å", "moved_from_there_Å": 0.38, "s_electrons_gained_in_r²SCAN": 0.08, "initial-state_shift_in_r²SCAN_eV": 0.15, "of_which_the_change_from_the_perfect_film_eV": 0.55, "shift_with_the_hole_eV": {"r²SCAN": -0.27, "LAK": -0.3, "HSE06": -0.28}}], "other_atoms_within_4_Å": {"columns": "the atom (and its neighbours), its distance from the defect in Å, its initial-state shift in r²SCAN, and the change in that from the perfect film, in eV", "rows": ["O 121 (Ga3) 2.35 -0.12 0.07", "Ga 25 (5 O) 2.63 -0.10 -0.01", "O 146 (In2Ga) 2.77 -0.40 -0.05", "O 116 (In3Ga) 2.80 0.61 0.03", "O 176 (In2Ga2) 2.89 0.51 -0.13", "O 118 (InGa2) 2.89 -0.07 -0.08", "O 125 (In3Ga) 3.18 -0.24 -0.10", "O 165 (Ga4, was Ga3) 3.19 0.20 0.05", "O 115 (InGa2) 3.19 0.52 0.05", "In 19 (5 O) 3.35 0.33 -0.08", "O 174 (In3) 3.43 -0.40 0.02", "O 175 (In2Ga) 3.47 -0.08 -0.11", "O 88 (InGa3) 3.52 0.57 -0.14", "In 17 (7 O) 3.53 -0.17 -0.06", "In 18 (5 O, was 6 O) 3.54 -0.09 0.13", "In 12 (5 O) 3.58 0.61 -0.03", "Ga 71 (4 O) 3.63 0.47 0.12", "Ga 33 (4 O) 3.66 0.12 -0.01", "O 94 (In2Ga) 3.84 -0.18 -0.02"]}, "initial-state_shifts_in_r²SCAN_of_the_cell's_107_O": {"mean_change_from_the_perfect_film_of_the_13_within_4_Å_eV": -0.02, "greatest_eV": {"here": 0.97, "at_the_same_sites_in_the_perfect_film": 0.97}, "number_over_+0.8_eV": {"here": 1, "at_the_same_sites_in_the_perfect_film": 2}}, "mean_seconds_for_one_hole_on_16_vCPUs,_with_the_last_two_starting_from_r²SCAN's_orbitals": {"the start in PBEsol": 263, "r²SCAN": 401, "LAK": 462, "HSE06": 2728}, "run_times": ["r²SCAN ground state, with core levels and field gradients, in VASP, 2 runs (179 to 180 atoms): 735 to 742 s each on 16 vCPUs (Intel Xeon).", "single points with a core hole in r²SCAN, then LAK, then HSE06, in VASP, 3 runs (179 atoms): 3,641 to 4,153 s each on 16 vCPUs (AMD EPYC, Intel Xeon).", "LAK ground state, with core levels and field gradients, in VASP (179 atoms): 928 s on 16 vCPUs (AMD EPYC).", "HSE06 ground state, with core levels and field gradients, in VASP (179 atoms): 2,906 s on 16 vCPUs (Intel Xeon)."]}